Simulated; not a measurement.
{"formula": "Sr3Al2SbO9", "space_group": "P-3m1", "property": "relaxed structure and formation energy", "method": {"name": "r²SCAN", "program": "dft", "known_error": "On oxides and halides in our tests, it missed measured formation enthalpies by 0.07 eV per atom and volumes by 1% on average. Its competing phases and elements may have used any of our builds. Put on one zero, their energies agreed within 0.13 meV per atom in nine of ten, but about one magnetic run in fifty ended in another state."}, "notes": ["A learned potential took the relaxation's first steps, and DFT finished it. No distortion of lower symmetry was looked for, except any that an order of spins or orbitals brings, so the crystal may be unstable against one.", "The values with spin–orbit coupling rest on a further run, with no atom moved and the spins started along c. All the others leave it out.", "The hull is built from a list of measured and predicted phases of these elements, in the same method. Most of those were relaxed by a learned potential and then loosely by DFT, which in a few left the potential's cell as it was.", "The states at the Fermi level are averaged over about 0.1 eV.", "A label such as Sr1 counts that element's sites, in the structure's order.", "The formation energy is relative to fcc Sr (ferromagnetic in r²SCAN, unlike the real metal; the moments lower that metal by about 8 meV per Sr atom), fcc Al, rhombohedral Sb and O₂ molecules.", "Our list of phases has no other structure of this formula, so none was compared.", "r²SCAN can give a metal moments that are too large, or that the real one lacks, and can choose the wrong order."], "caution": "Some of these results are doubtful; see the notes after them.", "structure": {"cell": {"a": 5.449, "c": 6.714}, "sites": [["Sr", "1a", 0, 0, 0], ["Sr", "2d", "1/3", "2/3", 0.3251], ["Al", "2d", "1/3", "2/3", 0.84], ["Sb", "1b", 0, 0, 0.5], ["O", "3e", 0.5, 0, 0], ["O", "6i", 0.1693, 0.8307, 0.6702]], "relaxed_in": "r²SCAN", "before_relaxation": {"source": "a calculated one from the Alexandria database", "space_group": "P-3m1", "cell": {"a": 5.511, "c": 6.779}, "sites": [["Sr", "1a", 0, 0, 0], ["Sr", "2d", "1/3", "2/3", 0.3236], ["Al", "2d", "1/3", "2/3", 0.8439], ["Sb", "1b", 0, 0, 0.5], ["O", "3e", 0.5, 0, 0], ["O", "6i", 0.1696, 0.8304, 0.6707]]}}, "values": {"formation_energy_eV_per_atom": -2.805, "energy_above_hull_meV_per_atom": 37, "cohesive_energy_eV_per_atom": 5.52, "band_gap_eV": 0.0, "states_at_fermi_level_per_eV_per_atom": 0.23, "unenhanced_sommerfeld_coefficient_mJ_per_K2_per_mol_of_atoms": 0.54, "density_g_per_cm3": 5.6, "volume_Å3_per_atom": 11.51, "magnetic_order": "antiferromagnetic", "kind_of_order_is_decided_in_this_method": false, "net_moment_μB_per_formula_unit": 0.0, "formation_energy_with_spin_orbit_eV_per_atom": -2.803, "band_gap_with_spin_orbit_eV": 0.0, "states_at_fermi_level_with_spin_orbit_per_eV_per_atom": 0.23, "dimensions_of_bonding": 3, "is_polar": false, "nearest_neighbours_Å": {"Al–O": 1.9, "Sb–O": 1.96, "Sr–O": 2.69}, "neighbours": {"Sr1": "12 O (6 at 2.72 and 6 at 2.73 Å) [SrO₁₂ cuboctahedron]", "Sr2": "12 O (3 at 2.69, 6 at 2.72 and 3 at 2.79 Å) [SrO₁₂ cuboctahedron]", "Al": "6 O (3 at 1.90 and 3 at 1.92 Å) [AlO₆ octahedron]", "Sb": "6 O at 1.96 Å [SbO₆ octahedron]", "O1": "2 Al at 1.90 Å (180° apart) and 4 Sr (2 at 2.69 and 2 at 2.72 Å)", "O2": "1 Al at 1.92 Å, 1 Sb at 1.96 Å (Al–O–Sb 179°) and 4 Sr (2 at 2.72, 1 at 2.73 and 1 at 2.79 Å)"}, "shortest_distances_of_other_pairs_Å": {"Sr–Al": 3.26, "Sr–Sb": 3.36, "Al–Al": 3.81, "Sr–Sr": 3.83, "Al–Sb": 3.89}, "lowest_mixture_of_other_formulas": [{"formula": "Sr2AlSbO6", "space_group": "Fm-3m", "share_of_atoms": 0.667, "formation_energy_eV_per_atom": -2.785, "structure_is_from": "the Materials Project"}, {"formula": "SrAl2O4", "space_group": "P2_1", "share_of_atoms": 0.233, "formation_energy_eV_per_atom": -3.323, "structure_is_from": "the Materials Project"}, {"formula": "SrO2", "space_group": "C2/c", "share_of_atoms": 0.1, "formation_energy_eV_per_atom": -2.097, "structure_is_from": "OQMD"}], "energy_above_that_mixture_meV_per_atom": 37}, "notes_on_the_results": {"notes": ["Through its 12 O, Sr1 shares faces with 6 Sr, 6 Al and 2 Sb, and corners with 12 Sr. Through its 12 O, Sr2 shares faces with 6 Sr, 5 Al and 3 Sb, and corners with 12 Sr. Through its 6 O, Al shares faces with 8 Sr, and corners with 3 Al (Al–O–Al 180°) and 3 Sb. Through its 6 O, Sb shares faces with 8 Sr, and corners with 6 Al.", "The SrO₂ in the mixture lies 9 meV per atom below a measured form, which is in space group I4/mmm (COD 1010114).", "The magnetic order is undecided, since the lowest states are too close to rank with confidence.", "Its Fermi level lies about 0.3 eV below a gap of about 3.6 eV, with 2 holes between them for every 30 atoms. The crystal's carriers and moments are those of holes in its anions' p bands. A functional without exact exchange spreads such holes too far, and so can a hybrid on the same symmetric structure. A real crystal would probably trap them, on single anions or in bonds between two, and not be a magnetic metal."]}, "run_times": {"relaxation_and_ground_state": ["The learned potential PET-MAD, first guess at the structure, which DFT may not use (15 atoms): 10 s on 4 vCPUs (AMD EPYC).", "r²SCAN single point, 5 runs (15 atoms): from 5 s (135 k-points, light settings) to 13 s (144 k-points, spin-polarised, light settings) on 4 vCPUs (AMD EPYC), summing to 49 s.", "r²SCAN single point, 8 runs (spin-polarised): from 6 s to 18 s (both of those: 30 atoms, 72 k-points, light settings) on 16 vCPUs (AMD EPYC), summing to 1.8 min.", "r²SCAN relaxation, 2 runs (15 atoms, 288 k-points): 9 s (5 steps) and 15 s (spin-polarised, 6 steps) on 16 vCPUs (AMD EPYC).", "r²SCAN single point with band energies (30 atoms, 243 k-points, bands at 69 k-points, spin-polarised): 34 s on 16 vCPUs (AMD EPYC).", "r²SCAN single point with density of states (30 atoms, 81 k-points, 648-point k-mesh for the density of states, spin-polarised): 21 s on 16 vCPUs (AMD EPYC).", "r²SCAN+SOC single point with density of states (30 atoms, 81 k-points, 648-point k-mesh for the density of states): 91 s on 16 vCPUs (AMD EPYC).", "Together these used 78 vCPU-minutes."]}}